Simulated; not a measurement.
{"material": "amorphous SiO₂/largely crystalline HfO₂ with an oxide layer of 75% Sc and 25% Bi", "family": "dipole layers between amorphous silica and largely crystalline hafnia", "design": {"dopant": "Bi", "codopant": "Sc", "share": 75}, "added_cations_1e14_per_cm2": {"Bi": 1.81, "Sc": 5.44}, "method": "Learned potentials made this structure. NEP89 quenched the two films, and PET-MAD relaxed them, and then, with every mass set to 25 u, melted the middle of the stack at 5000 K, held it at 3200 K for 4.5 ps, cooled it to 1400 K in 9 ps and then to 100 K, and relaxed it. r²SCAN at 500 eV (PAW, Γ point, dipole correction) then relaxed it for up to 12 steps, towards 0.12 eV/Å. Atoms tagged 0 stayed where the potentials put them, and those tagged 2 moved as one body. The undoped stacks' and crystalline oxides' values were calculated beforehand in the DFT code, with the same PAW files. A threshold shift is the vacuum step of a blank, which is the same stack with a layer of HfO₂, less this stack's.", "check_against_measurements": "This method missed its check: for six elements, differences between mean shifts were 0.32 V off, where 0.25 was allowed and predicting no change gives 0.44. That supports a large change's direction, and not its size. The other quantities are unchecked. No measured shift was compared for Bi. Measured with Sc alone, in other stacks: −0.05 V for a whole film of its oxide, with fixed charge taken out (Adachi et al., ECS Transactions 11(4), 157, 2007).", "limits": "There is no silicon channel, gate metal or fixed charge, and the layer was put at the interface by hand. The potentials have no explicit long-range electrostatics. PET-MAD's energies favour large dipoles more than r²SCAN's do, so it probably exaggerates differences between layers. The slab's free faces can set its gap. The melt's height is fixed by an assumed volume for each oxide, which the added thickness mostly repeats.", "note": "This is one small glass. Its step scatters from glass to glass by 0.6 to 1.2 V, depending on the layer, so only the mean of many is a prediction. A state's shares are as the DFT code divides it among the atoms, and another division would give other shares.", "zero_of_the_shifts": "The blank only adds HfO₂ to HfO₂, which should shift nothing, yet its vacuum step lies 0.26 ± 0.05 V from that of the stack with no layer, for an unknown cause. So the zero of these shifts is unsure by about that much, and those from the blank were mostly more negative than the measured ones.", "threshold_shift_of_all_cells_V": {"mean": -0.292, "standard_error": 0.066, "cells": 126, "mean_from_the_stack_with_no_layer": -0.022}, "r2SCAN": {"vacuum_step_hafnia_less_silica_eV": -1.149, "slab_gap_eV": 3.112, "highest_filled_state_shares": {"O": 0.93, "Si": 0.0, "Hf": 0.04, "Bi": 0.03, "Sc": 0.0}, "lowest_empty_state_shares": {"O": 0.37, "Si": 0.01, "Hf": 0.02, "Bi": 0.57, "Sc": 0.03}, "threshold_shift_V": -0.081, "largest_force_left_eV_per_angstrom": 0.093, "dopants": {"Bi": {"effective_coordination_number": 2.94, "oxygen_bond_angstrom": 2.116, "share_of_its_oxygens_on_Si": 0.17, "share_of_its_oxygens_on_Hf": 0.83}, "Sc": {"effective_coordination_number": 4.58, "oxygen_bond_angstrom": 2.051, "share_of_its_oxygens_on_Si": 0.31, "share_of_its_oxygens_on_Hf": 0.69}}, "Si_O_Si_bridges": 44, "oxygens_on_one_Si": 8, "O_O_bonds": 0}, "structure_from_the_learned_potentials": {"cell_angstrom": [10.5, 10.5, 29.0], "elements": "O Si O O Si Si O O O O O Si O Si O Si O O Si O O O O Si Si O Si O Si O Si O O O Si Si O O Si O O O Si O Si O Si Si Si O O O Si Si O O O Si O O O O O O O Si O O O O O O O O O Hf Hf O O O O O O O O Hf O O O O O O O Hf O O O O O O Hf Hf O O O O Hf O Hf Hf O O O Hf Hf O O O O Hf O O O Hf O Hf O O O Hf Hf Hf O Hf O Hf O Hf Hf Hf Hf O O Hf O O Bi O Sc O Bi Sc Sc O O Sc O O O O O Sc O Sc", "tags": "10000011001001100010110110111100101010111001000100110000111000100000101021221112222212211222121221111221111112211112122111212222222222111122111111111111111111111111", "positions_angstrom": [[8.373, 9.412, 9.652], [5.124, 1.172, 6.238], [5.323, 3.706, 8.576], [8.865, 1.651, 5.941], [7.66, 2.62, 6.46], [10.136, 1.412, 6.911], [7.941, 1.179, 12.326], [3.372, 0.408, 10.563], [8.237, 4.099, 6.208], [4.528, 6.225, 8.582], [2.279, 7.97, 12.207], [8.641, 9.618, 8.068], [7.549, 8.554, 5.217], [4.584, 0.89, 14.014], [2.841, 2.94, 12.189], [0.167, 6.698, 8.602], [8.772, 8.165, 7.366], [3.753, 8.69, 9.043], [2.761, 9.933, 9.465], [9.89, 0.076, 7.79], [9.684, 4.231, 10.034], [5.398, 1.561, 12.757], [0.75, 8.021, 7.806], [8.913, 7.301, 12.6], [0.974, 8.141, 11.256], [2.434, 0.303, 8.102], [7.144, 8.854, 10.549], [7.688, 7.962, 11.772], [2.224, 3.803, 11.006], [3.28, 4.448, 9.983], [5.025, 7.752, 8.627], [9.002, 6.321, 5.398], [6.259, 1.944, 10.319], [10.246, 2.674, 7.94], [9.449, 1.654, 11.937], [6.013, 2.256, 8.773], [10.233, 8.197, 12.392], [3.163, 4.462, 7.179], [10.283, 2.8, 9.533], [1.131, 4.86, 11.64], [6.259, 10.014, 11.226], [3.552, 1.296, 5.858], [1.809, 5.321, 6.877], [4.464, 1.999, 15.167], [9.44, 5.14, 6.426], [1.423, 5.681, 8.43], [2.34, 0.419, 6.492], [10.035, 4.563, 11.59], [8.935, 7.883, 5.758], [7.305, 10.165, 7.344], [1.368, 9.375, 10.229], [9.578, 3.243, 12.443], [4.047, 4.688, 8.571], [1.264, 8.144, 6.257], [5.156, 1.198, 7.876], [0.493, 4.634, 6.156], [6.21, 7.87, 9.701], [6.458, 1.07, 11.657], [9.433, 1.659, 10.289], [9.471, 5.82, 7.904], [0.996, 1.225, 6.086], [10.416, 8.448, 5.353], [9.134, 5.758, 12.164], [2.024, 6.709, 6.01], [6.22, 2.295, 5.748], [6.49, 9.203, 6.295], [7.465, 2.416, 8.064], [5.609, 8.139, 7.151], [0.173, 7.109, 10.179], [2.268, 9.375, 5.97], [1.309, 2.698, 10.137], [5.518, 10.246, 5.561], [4.419, 5.016, 23.733], [3.013, 5.031, 19.463], [6.904, 10.264, 21.966], [8.379, 3.265, 23.353], [9.532, 6.761, 19.632], [8.214, 5.015, 20.049], [5.506, 10.202, 18.211], [1.654, 3.262, 21.967], [4.422, 8.514, 23.73], [6.901, 3.266, 21.97], [9.626, 3.273, 21.765], [4.422, 1.515, 23.73], [3.299, 5.363, 16.657], [5.789, 5.016, 22.26], [4.379, 10.267, 21.773], [5.602, 3.365, 18.022], [0.281, 1.428, 20.106], [1.654, 6.762, 21.969], [1.979, 1.51, 23.78], [9.674, 1.517, 23.719], [8.03, 10.04, 17.983], [0.54, 5.012, 22.252], [5.747, 5.082, 15.545], [7.233, 8.516, 23.781], [1.978, 5.009, 23.782], [0.516, 3.283, 18.36], [2.663, 10.321, 18.105], [5.473, 1.562, 20.058], [9.07, 0.365, 16.381], [0.544, 8.511, 22.25], [4.375, 6.767, 21.775], [2.978, 2.944, 17.776], [8.578, 9.706, 14.931], [0.279, 8.599, 20.066], [1.547, 1.498, 18.444], [5.2, 7.215, 13.997], [6.762, 8.463, 18.435], [0.544, 1.511, 22.249], [7.234, 1.514, 23.78], [7.592, 1.625, 16.461], [2.954, 1.555, 19.919], [9.325, 10.272, 19.669], [4.176, 3.202, 19.609], [1.979, 8.513, 23.781], [6.258, 8.151, 16.389], [6.903, 6.764, 21.971], [1.656, 10.262, 21.964], [1.561, 4.969, 17.799], [0.626, 6.799, 18.156], [5.537, 4.957, 20.135], [9.672, 5.017, 23.726], [9.483, 3.356, 19.653], [9.674, 8.513, 23.721], [8.38, 6.763, 23.354], [4.374, 3.27, 21.775], [9.627, 6.766, 21.765], [7.232, 5.014, 23.784], [3.124, 3.261, 23.359], [8.38, 10.263, 23.351], [5.791, 1.514, 22.259], [9.63, 10.265, 21.765], [3.126, 10.261, 23.357], [8.265, 8.503, 19.915], [6.934, 5.057, 18.544], [5.344, 6.634, 18.13], [4.138, 6.652, 19.767], [3.126, 6.761, 23.359], [5.792, 8.515, 22.258], [4.102, 10.243, 19.595], [0.071, 10.345, 17.98], [8.301, 1.606, 19.543], [4.617, 6.865, 16.098], [3.126, 0.247, 13.545], [10.392, 1.84, 16.09], [9.345, 3.62, 15.809], [8.44, 3.863, 17.831], [2.153, 1.096, 11.969], [5.516, 8.445, 20.113], [6.431, 5.569, 13.627], [6.907, 8.794, 14.664], [6.728, 1.376, 18.253], [8.066, 7.047, 14.023], [0.529, 4.744, 16.146], [1.416, 8.682, 18.39], [0.229, 5.08, 20.123], [3.036, 8.282, 19.502], [3.183, 8.057, 15.518], [8.007, 6.738, 18.149], [0.213, 0.864, 12.468], [4.357, 3.532, 16.365], [5.308, 9.942, 14.267], [3.497, 8.666, 13.694]]}, "structure_after_r2SCAN": {"cell_angstrom": [10.5, 10.5, 29.0], "elements": "O Si O O Si Si O O O O O Si O Si O Si O O Si O O O O Si Si O Si O Si O Si O O O Si Si O O Si O O O Si O Si O Si Si Si O O O Si Si O O O Si O O O O O O O Si O O O O O O O O O Hf Hf O O O O O O O O Hf O O O O O O O Hf O O O O O O Hf Hf O O O O Hf O Hf Hf O O O Hf Hf O O O O Hf O O O Hf O Hf O O O Hf Hf Hf O Hf O Hf O Hf Hf Hf Hf O O Hf O O Bi O Sc O Bi Sc Sc O O Sc O O O O O Sc O Sc", "tags": "10000011001001100010110110111100101010111001000100110000111000100000101021221112222212211222121221111221111112211112122111212222222222111122111111111111111111111111", "positions_angstrom": [[8.391, 9.394, 9.65], [5.124, 1.172, 6.238], [5.323, 3.706, 8.576], [8.865, 1.651, 5.941], [7.66, 2.62, 6.46], [10.136, 1.412, 6.911], [7.922, 1.224, 12.322], [3.41, 0.419, 10.534], [8.237, 4.099, 6.208], [4.528, 6.225, 8.582], [2.319, 7.859, 12.099], [8.641, 9.618, 8.068], [7.549, 8.554, 5.217], [4.567, 0.748, 13.933], [2.829, 2.853, 12.165], [0.167, 6.698, 8.602], [8.772, 8.165, 7.366], [3.753, 8.69, 9.043], [2.777, 9.939, 9.459], [9.89, 0.076, 7.79], [9.716, 4.216, 10.022], [5.364, 1.504, 12.719], [0.75, 8.021, 7.806], [8.96, 7.262, 12.595], [0.986, 8.129, 11.235], [2.434, 0.303, 8.102], [7.171, 8.827, 10.549], [7.727, 7.945, 11.779], [2.242, 3.744, 10.993], [3.296, 4.421, 9.986], [5.025, 7.752, 8.627], [9.002, 6.321, 5.398], [6.256, 1.946, 10.316], [10.246, 2.674, 7.94], [9.442, 1.634, 11.917], [6.013, 2.256, 8.773], [10.277, 8.161, 12.4], [3.163, 4.462, 7.179], [10.289, 2.779, 9.528], [1.176, 4.824, 11.629], [6.296, 9.994, 11.216], [3.552, 1.296, 5.858], [1.809, 5.321, 6.877], [4.464, 1.789, 15.133], [9.44, 5.14, 6.426], [1.423, 5.681, 8.43], [2.34, 0.419, 6.492], [10.085, 4.534, 11.572], [8.935, 7.883, 5.758], [7.305, 10.165, 7.344], [1.386, 9.41, 10.258], [9.628, 3.218, 12.427], [4.047, 4.688, 8.571], [1.264, 8.144, 6.257], [5.156, 1.198, 7.876], [0.493, 4.634, 6.156], [6.213, 7.861, 9.706], [6.454, 1.05, 11.641], [9.42, 1.649, 10.272], [9.471, 5.82, 7.904], [0.996, 1.225, 6.086], [10.416, 8.448, 5.353], [9.182, 5.741, 12.092], [2.024, 6.709, 6.01], [6.22, 2.295, 5.748], [6.49, 9.203, 6.295], [7.465, 2.416, 8.064], [5.609, 8.139, 7.151], [0.164, 7.126, 10.162], [2.268, 9.375, 5.97], [1.316, 2.662, 10.114], [5.518, 10.246, 5.561], [4.458, 4.828, 23.466], [3.056, 4.843, 19.252], [6.942, 10.076, 21.698], [8.417, 3.077, 23.085], [9.579, 6.593, 19.363], [8.26, 4.832, 19.798], [5.555, 10.027, 17.949], [1.692, 3.073, 21.699], [4.46, 8.325, 23.462], [6.939, 3.078, 21.702], [9.664, 3.085, 21.498], [4.46, 1.326, 23.462], [3.328, 5.241, 16.498], [5.827, 4.828, 21.992], [4.417, 10.079, 21.505], [5.642, 3.199, 17.773], [0.326, 1.22, 19.841], [1.692, 6.573, 21.701], [2.018, 1.321, 23.512], [9.712, 1.329, 23.451], [8.082, 9.862, 17.714], [0.579, 4.824, 21.984], [5.767, 4.931, 15.312], [7.272, 8.328, 23.513], [2.017, 4.821, 23.514], [0.531, 3.078, 18.11], [2.714, 10.147, 17.843], [5.518, 1.376, 19.787], [9.149, 0.162, 16.113], [0.582, 8.323, 21.982], [4.414, 6.579, 21.507], [2.999, 2.797, 17.557], [8.622, 9.517, 14.66], [0.334, 8.422, 19.793], [1.589, 1.313, 18.182], [5.221, 7.096, 13.794], [6.815, 8.293, 18.194], [0.582, 1.323, 21.981], [7.273, 1.326, 23.512], [7.691, 1.439, 16.181], [2.994, 1.368, 19.662], [9.381, 10.086, 19.402], [4.217, 3.012, 19.366], [2.018, 8.325, 23.513], [6.291, 7.988, 16.172], [6.941, 6.576, 21.703], [1.695, 10.074, 21.696], [1.567, 4.79, 17.626], [0.645, 6.632, 17.894], [5.584, 4.776, 19.88], [9.711, 4.829, 23.458], [9.502, 3.164, 19.391], [9.712, 8.325, 23.453], [8.418, 6.575, 23.086], [4.412, 3.082, 21.507], [9.665, 6.578, 21.497], [7.27, 4.826, 23.516], [3.163, 3.072, 23.091], [8.418, 10.075, 23.083], [5.829, 1.326, 21.991], [9.668, 10.077, 21.497], [3.164, 10.073, 23.089], [8.313, 8.327, 19.664], [6.982, 4.884, 18.296], [5.411, 6.448, 17.894], [4.18, 6.46, 19.513], [3.164, 6.573, 23.091], [5.83, 8.327, 21.99], [4.149, 10.061, 19.326], [0.124, 10.15, 17.703], [8.341, 1.42, 19.27], [4.653, 6.703, 15.909], [3.108, 0.13, 13.459], [10.493, 1.639, 15.852], [9.434, 3.416, 15.575], [8.478, 3.682, 17.572], [2.124, 1.012, 11.927], [5.556, 8.267, 19.854], [6.469, 5.46, 13.427], [6.912, 8.663, 14.464], [6.778, 1.199, 17.964], [8.087, 6.89, 13.971], [0.605, 4.554, 15.928], [1.472, 8.497, 18.093], [0.289, 4.899, 19.822], [3.088, 8.084, 19.195], [3.224, 7.928, 15.391], [8.058, 6.562, 17.897], [0.177, 0.802, 12.437], [4.364, 3.419, 16.176], [5.304, 9.806, 14.118], [3.536, 8.547, 13.579]]}, "run_times": ["melt and quench of 2 cells with the learned potential PET-MAD, 64 runs (164 atoms): 3,296 to 5,388 s each on 4 vCPUs (AMD EPYC).", "r²SCAN relaxation, 126 runs (164 atoms): 92 to 1,962 s each on 16 vCPUs (AMD EPYC, Intel Xeon).", "HSE06 single point, 4 runs (164 atoms): 405 to 858 s each on 16 vCPUs (AMD EPYC, Intel Xeon)."]}